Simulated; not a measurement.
{"formula": "Na2PuF8", "space_group": "I4/mmm", "property": "band gap", "method": {"name": "HSE06, without phonons or spin–orbit coupling", "program": "dft", "known_error": "We have no test on such magnets, and in our tests on four magnetic dioxides of actinides HSE06 missed the measured gap by 0.3 eV on average."}, "notes": ["The least direct gap is taken within one spin.", "Spin–orbit coupling, which is left out, splits a partly filled f shell, and may change this gap markedly.", "Coordinates of k are in the reciprocal axes of the conventional cell.", "The remaining notes are on the crystal's structure and ground state.", "A partly filled 5f shell has several states in r²SCAN, and a calculation can end in one that is up to 0.1 eV per atom above the lowest, with another gap and another ranking of the magnetic orders.", "r²SCAN puts the filled 5f levels of plutonium too high and the empty ones too low, so the real gap may be much wider than r²SCAN's, as it was by 1.5 to 2 eV in our tests of three dioxides.", "r²SCAN can choose the wrong magnetic order, or give one to a crystal that really has none."], "caution": "The crystal's structure or ground state is in some doubt; see the notes after the results.", "structure": {"cell": {"a": 5.493, "c": 10.407}, "sites": [["Na", "4d", 0, 0.5, 0.25], ["Pu", "2a", 0, 0, 0], ["F", "16m", 0.2203, 0.2203, 0.1188]], "relaxed_in": "r²SCAN", "starting_structure": "a calculated one, made by putting other elements into a structure from the Materials Project or the Crystallography Open Database and relaxing it with the learned potential PET-OMat"}, "values": {"band_gap_eV": 2.65, "gap_type": "indirect", "valence_top_at": "Γ", "conduction_bottom_at": "zone-boundary point k = (0.5, 0, 0.5)", "least_direct_gap_eV": 2.71, "least_direct_gap_at": "Γ", "band_gap_with_spin_orbit_eV": null}, "ground_state": {"method": "r²SCAN", "program": "dft", "energy_above_hull_meV_per_atom": 47, "band_gap_eV": 0.76, "band_gap_with_spin_orbit_eV": 0.65, "magnetic_order": "ferromagnetic", "kind_of_order_is_decided_in_this_method": false}, "notes_on_the_results": {"notes": ["Both edges belong to the majority spin.", "HSE06 with spin–orbit coupling isn't set up here for magnets. The change that the coupling makes in r²SCAN would leave a gap of 2.54 eV, but what it does to this partly filled shell there needn't hold in HSE06.", "The remaining notes are on the crystal's structure and ground state.", "The ground state's moments on plutonium are the spins alone, without the orbital moments that spin–orbit coupling brings. The real moments on plutonium, and their order, may be quite different, or they may vanish.", "The magnetic order is undecided, since the lowest states are too close to rank with confidence.", "A run with spin–orbit coupling can settle in several states, so it was started both afresh and from the saved density of a run without the coupling. The start from the density gives the values with the coupling, since it ended 46 meV per Pu atom below the fresh start, which had a gap of 0.57 eV. These starts can't rule out a still lower state. Each run that read the density was on the DFT code, and its time includes a repeat of the run that saved it."]}, "run_times": {"this_property": ["HSE06 single point with band energies, 2 runs (11 atoms, 48 k-points, bands at 5 k-points, spin-polarised): 1.9 to 3.4 min each on 16 vCPUs (Intel Xeon).", "PBEsol+U single point, 2 runs (11 atoms, 16 k-points, spin-polarised): 15 to 18 s each on 4 vCPUs (Intel Xeon).", "PBEsol+U search for the lowest filling of the orbitals (11 atoms, 16 k-points, spin-polarised, light settings): 55 s on 4 vCPUs (Intel Xeon).", "Together these used 91 vCPU-minutes."]}}